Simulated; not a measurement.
{"formula": "VFeNiRh", "space_group": "Pmmm", "property": "optical response and colour of a metal", "method": {"name": "r²SCAN", "program": "dft", "known_error": "In our tests on 21 metals, its reflectance near 633 nm missed the measured one by 4 percentage points in the median, but by 19 to 28 in copper, TiN and AuAl₂, and in an earlier test by 38 in VN."}, "notes": ["The spectrum is that of independent particles, without local fields or spin–orbit coupling. The free electrons' damping isn't calculated, but taken as 0.1 eV. The transitions between bands are smeared by 0.1 eV, and their lifetimes, which would smooth peaks and dips, are left out.", "A reflectance is a flat surface's at normal incidence, and the colour is that of its mirror reflection in daylight. They and ε are means over polarisations. The film is free-standing and has that mean ε, and the sunlight is AM1.5G. The sphere is far smaller than the wavelength, and a value for a range is a mean over photon energy.", "These are the figures of the magnetic order that is given, and can change much with that order. The plasma energy and colour can be far off if the moments are false.", "The lowest plasmon is taken as the first energy at which ε₁ rises through zero with an ε₂ under 2, or under 5 if that zero is sharp. The strongest peak of energy loss can lie far higher. Over 8 eV ε₁ often grazes zero, so the plasmon can be many eV wide, and another zero could have counted. Its energy hasn't been tested against measurement.", "The remaining notes are on the crystal's structure and ground state.", "r²SCAN can give a metal moments that are too large, or that the real one lacks, and can choose the wrong order."], "values": {"unscreened_plasma_energy_of_free_electrons_eV": 4.1, "least_unscreened_plasma_energy_over_polarisations_eV": 4.03, "polarisation_of_plasmon_and_onset": "none, as they are those of the mean ε", "lowest_plasmon_eV": 10.98, "interband_onset_eV": null, "reflectance_percent": {"450 nm": 68, "550 nm": 69, "633 nm": 67, "650 nm": 67}, "permittivity_at_633_nm": {"ε1": 3.9, "ε2": 52}, "interband_ε2": {"0.5 eV": 37, "0.75 eV": 31, "1 eV": 32, "1.25 eV": 37, "1.5 eV": 46, "2 eV": 51, "3 eV": 23, "5 eV": 6.9}, "colour_CIELAB": {"L*": 86, "a*": -1, "b*": 0, "C*": 1}, "sunlight_absorbed_by_an_opaque_piece_percent": 36, "daylight_through_a_10_nm_film_percent": 8, "width_of_hyperbolic_range_eV": 0.0, "absorption_of_a_small_sphere_in_water_um2_per_um3": {"400 to 700 nm": 7.4, "700 to 1350 nm": 2.3}, "mean_interband_ε2_from_800_to_2500_nm": 36}, "structure": {"cell": {"a": 3.637, "b": 3.639, "c": 3.73}, "sites": [["V", "1a", 0, 0, 0], ["Fe", "1d", 0.5, 0, 0.5], ["Ni", "1g", 0, 0.5, 0.5], ["Rh", "1f", 0.5, 0.5, 0]], "relaxed_in": "r²SCAN", "starting_structure": "a calculated one from the Alexandria database"}, "ground_state": {"method": "r²SCAN", "program": "dft", "energy_above_hull_meV_per_atom": 0, "magnetic_order": "ferrimagnetic"}, "notes_on_the_results": {"notes": ["The free electrons' plasma energy is 4.10 eV (4.1 along a, 4.0 along b and 4.2 along c). The mean ε₁ first rises through zero at 0.63 eV, but with an ε₂ of 40 that is too damped to count as a plasmon. The lowest zero that is sharp, or has little loss, is the plasmon at 10.98 eV.", "Up to 8 eV, the mean ε₂ of the transitions between bands has a local peak of 55 at 1.8 eV. It is already over 1 at 0.3 eV, the lowest energy that is looked at, so no onset is given. A clear window, in which it stays under 1 just above the plasmon, is looked for only where the plasmon lies under 5 eV.", "At 633 nm, by axis, ε is 1.1 + 56i along a, 11 + 53i along b and −0.27 + 49i along c. Depending on the polarisation, it reflects 68% along a, 66% along b and 67% along c, a contrast of 3 points by the unrounded values.", "The absorption of a small sphere of it in water has no strong, clear peak between 0.5 and 5 eV, but rises to 72 μm² per μm³ by 5 eV. The sphere's plasmon needs ε₁ near −3.5 and a small ε₂.", "From 1.96 eV to 2.18 eV, ε₁ is negative for one polarisation and positive for another, and that is the widest of several such stretches. But to count as hyperbolic it has to be larger in size than ε₂ in both, and no such range is 0.05 eV wide. Within that stretch it comes nearest at 2.08 eV, where ε is −4.7 + 53i along a, 5.4 + 52i along b and −4.5 + 46i along c."]}, "run_times": {"this_property": ["r²SCAN single point with independent-particle optics (4 atoms, 4,056 k-points, 37 empty bands, spin-polarised): 4.8 min on 16 vCPUs (AMD EPYC)."]}}